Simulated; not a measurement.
{"fragment": "SiIOH", "formula": "SiHOI", "face": "CsCl-type RuSi(110)", "about": "Part of a network of reactions for the thermal atomic layer deposition of RuSi on itself. The slab was cut from the crystal at rev-vdW-DF2's lattice (a = 2.931 Å), and is 6.3 Å thick, with its lowest 50% of atoms held and Ru and Si outermost. In rev-vdW-DF2 it had the lowest surface energy of 8 endings of 5 low-index faces that aren't polar, each in its smallest cell, at chemical potentials midway between those of the film's equilibria with its two neighbouring solids. In rev-vdW-DF2's tests of this slab with Cl, CO and an adatom, a finer k-mesh than the energies' moved an energy of adsorption by up to 0.03 eV (1.5%), a wider cell (where the site was the same) by 0.02 eV (1.1%), and more held layers by 0.04 eV (2.2%), where the percentages are of those energies' mean size. The film is taken to be this form of the crystal, though it may grow in another, or be amorphous.", "method": "Plane-wave PAW DFT. rev-vdW-DF2 made the structures and vibrations, from starts that learned potentials proposed, and r²SCAN+rVV10, optB88-vdW and RPBE are single points on those structures. optB88-vdW is close kin to rev-vdW-DF2, so their agreement shows little, and RPBE has no dispersion, so it binds large fragments too weakly. A star marks what is adsorbed. Each fragment is alone in its cell on a clean face, where a film that grows is crowded and rough. Energies are electronic, with no zero-point energy unless they say so. The slab is Ru32Si32, with its lowest 32 atoms held, in a cell of 0.97 nm² by 22.5 Å, with a dipole correction. Its k-mesh is 2×2 shifted for structures and 3×3 for energies, which are extrapolated from a Gaussian smearing of 0.2 eV. Each energy had a search for lower electronic states. rev-vdW-DF2's also tested for a magnet, and the other methods have spin only where it found one. Free molecules and solids were relaxed in rev-vdW-DF2 too, in cells and meshes of their own, and each method has one cutoff for them and the slab. Atoms count as bonded within 1.22 times the sum of their covalent radii plus 0.1 Å, and hollows of different stacking aren't told apart. Wavenumbers are with the slab held still, so by the reduced mass the stretch of a bond to one of its atoms is too low, by up to about half where that atom is much the lighter.", "search": "The learned potential PET-MAD relaxed 112 starts, which were made by docking it at random sites. It then tried 64 changes to the lowest. Another learned potential relaxed 144 more starts. DFT relaxed 5 of the proposed structures.", "known_errors": ["Against 9 binding energies of H, O and small molecules on Ru, Rh and Ir, derived from measurements, the mean absolute error was 0.33 eV (29% of the mean size) in rev-vdW-DF2, 0.49 (43%) in r²SCAN+rVV10, 0.33 (29%) in optB88-vdW and 0.29 (25%) in RPBE. In rev-vdW-DF2, all of them were too strong. RPBE's error is mostly that of NH₃ and two alkanes, which it binds too weakly or not at all. In rev-vdW-DF2, 7 differences between them of over 0.2 eV (0.61 on average) were 25% off, and 100% had the right sign. So rev-vdW-DF2 missed our pass mark (0.2 eV and 25%, with differences under 50% off and 85% right in sign). Trends between faces are barely tested. No measured case had a halogen, a precursor or a large ligand, or was on Mo or a compound.", "A random 75 early fragments were searched again, about three times as hard and from another seed. In rev-vdW-DF2 that found a state over 0.1 eV lower (3% of a mean formation energy) in 6 of them, by at most 0.8 eV. The larger ones among them had had about 50 to 65 starts on PET-MAD, where later ones have 112."], "first_starts_that_became_something_else_on_PET-MAD": {"SiOH* + I*": 49}, "formation_energy_eV": {"reaction": "H2O(g) + SiH4(g) + HI(g) → SiIOH* + 3 H2(g)", "rev-vdW-DF2": -2.73, "r²SCAN+rVV10": -2.83, "optB88-vdW": -2.72, "RPBE": -1.84, "range": "0.99 eV, 39% of their mean size (0.11 eV without RPBE)", "signs": "agree"}, "in_rev-vdW-DF2": {"bonded": "Si to 2 Ru and 2 Si", "bonds_to_the_slab_Å": {"Si3–Ru(s)": [2.42, 2.42], "Si3–Si(s)": [2.9, 2.92]}, "own_bonds_Å": {"O1–H2": 0.97, "O1–Si3": 1.66, "Si3–I4": 2.54}, "bader_charge_e": 0.18, "bader_charges_e": {"O1": -1.38, "H2": 0.58, "Si3": 1.46, "I4": -0.48}, "work_function_eV": {"clean": 5.14, "with_it": 5.0}, "d_band_centre_of_the_bonded_atoms_when_clean_eV": -1.33, "largest_move_of_a_slab_atom_Å": 0.12, "wavenumbers_cm-1": "23 26 75 96 182 185 211 280 356 774 854 3695", "poses_and_their_eV_above_it_on_the_structures_mesh": [["Si to 2 Ru and 2 Si", 0.0], ["Si to 1 Ru; I to 1 Ru", 0.09]], "structure_Å": "O1 0.00 0.00 2.93; H2 0.16 -0.11 3.88; Si3 1.05 -0.74 1.88; I4 2.65 -1.88 3.49; Si(s) -0.72 0.50 -0.08; Si(s) 2.79 -1.97 -0.09; Ru(s) 1.87 0.44 -0.07; Ru(s) 0.21 -1.92 -0.07"}, "run_times": ["a search for a fragment's poses with the learned potential PET-MAD (68 atoms): 357 s on 16 vCPUs (AMD EPYC).", "relaxations with a learned potential, and not DFT (68 atoms): 17 s on one shared H100.", "rev-vdW-DF2 relaxation of a slab, 6 runs (64 to 68 atoms): 22 to 183 s each on 16 vCPUs (AMD EPYC).", "rev-vdW-DF2 single point on a slab, with a search for lower electronic states, 4 runs (64 to 68 atoms): 13 to 244 s each on 16 vCPUs (AMD EPYC).", "r²SCAN+rVV10 single point on a slab, with a search for lower electronic states, 2 runs (64 to 68 atoms): 57 to 93 s each on 16 vCPUs (AMD EPYC).", "optB88-vdW single point on a slab, with a search for lower electronic states, 2 runs (64 to 68 atoms): 25 to 27 s each on 16 vCPUs (AMD EPYC).", "RPBE single point on a slab, with a search for lower electronic states, 2 runs (64 to 68 atoms): 15 to 25 s each on 16 vCPUs (AMD EPYC).", "rev-vdW-DF2 force constants of an adsorbate by finite differences in the DFT code (68 atoms): 443 s on 16 vCPUs (AMD EPYC)."]}